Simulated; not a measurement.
{"formula": "TiNb2V", "space_group": "P4/mmm", "property": "plasma frequency and Fermi velocity", "method": {"name": "r²SCAN", "program": "The DFT code and BoltzTraP2 26.3.1", "known_error": "In our tests on 28 metals, its plasma frequencies missed the measured ones by 13% in the median and were mostly too high, most of all in the magnets Fe and FeSn, at 1.7 and 2.6 times the measured."}, "notes": ["BoltzTraP2 interpolated the bands from 144 irreducible k-points. The sums over the Fermi surface are at 300 K, without spin–orbit coupling. The plasma frequency is Drude's, unscreened. All electrons are taken to have one mean free path λ, which isn't calculated. Correlations that make electrons heavier are left out.", "These are the figures of the magnetic order that is given, and can change much with that order.", "The remaining notes are on the crystal's structure and ground state.", "r²SCAN can give a metal moments that are too large, or that the real one lacks, and can choose the wrong order."], "values": {"plasma_frequency_eV": 5.35, "rms_fermi_velocity_1e5_m_per_s": 4.0, "resistivity_times_mean_free_path_1e-16_ohm_m2": 7.17, "lowest_plasma_frequency_eV": 5.28, "highest_plasma_frequency_eV": 5.39, "resistivity_times_mean_free_path_along_best_axis_1e-16_ohm_m2": 7.09, "resistivity_times_mean_free_path_along_worst_axis_1e-16_ohm_m2": 7.34}, "structure": {"cell": {"a": 3.219, "c": 6.524}, "sites": [["Ti", "1a", 0, 0, 0], ["Nb", "2h", 0.5, 0.5, 0.2632], ["V", "1b", 0, 0, 0.5]], "relaxed_in": "r²SCAN", "starting_structure": "a calculated one from the Alexandria database"}, "ground_state": {"method": "r²SCAN", "program": "dft", "energy_above_hull_meV_per_atom": 73, "magnetic_order": "antiferromagnetic"}, "notes_on_the_results": {"notes": ["The plasma frequency is 5.39 eV in the ab plane and 5.28 along c, with a root mean square of 5.35. On their own k-mesh, these sums have 1.16 states per eV and atom at the Fermi level.", "The resistivity times λ is 7.09 × 10⁻¹⁶ Ω m² in the ab plane and 7.34 along c, with a harmonic mean of 7.17."]}, "run_times": {"this_property": ["r²SCAN single point with band energies, 3 runs (8 atoms, 640 k-points, spin-polarised): from 10 s (bands at 60 k-points) to 18 s (bands at 320 k-points) on 16 vCPUs (AMD EPYC), summing to 41 s.", "BoltzTraP2, band interpolation and Boltzmann transport, 2 runs (8 atoms, 20 bands): 9 s (144 irreducible k-points) and 10 s (60 irreducible k-points) on 4 vCPUs (AMD EPYC).", "Together these used 12 vCPU-minutes."]}}